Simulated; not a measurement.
{"formula": "K2ThF6", "space_group": "P-62m", "property": "band gap under pressure", "method": {"name": "r²SCAN, from cells of slightly less and more volume with the shape and atoms relaxed, at 0 K", "program": "dft", "known_error": "In our tests of r²SCAN on nine mostly stiff crystals without moments, the gap's dE/d ln V was on average 1.0 eV from the measured one and its dE/dP 7 meV per GPa, though a soft crystal's error per GPa can be many times that."}, "notes": ["The slopes leave out spin–orbit coupling, which can change them.", "The remaining notes are on the crystal's structure and ground state.", "The gap of a halide in r²SCAN is typically 25 to 35% too narrow, by our tests."], "caution": "The crystal's structure or ground state is in some doubt; see the notes after the results.", "structure": {"cell": {"a": 6.56, "c": 3.819}, "sites": [["K", "2c", "1/3", "2/3", 0], ["Th", "1b", 0, 0, 0.5], ["F", "3f", 0.2298, 0, 0], ["F", "3g", 0.6506, 0, 0.5]], "relaxed_in": "r²SCAN", "starting_structure": "a calculated one from the Materials Project"}, "values": {"gap_slope_with_pressure_meV_per_GPa": 51.2, "gap_slope_with_log_volume_eV": -2.5, "least_direct_gap_slope_with_log_volume_eV": -2.21, "hydrostatic_bulk_modulus_GPa": 48.8}, "ground_state": {"method": "r²SCAN", "program": "dft", "energy_above_hull_meV_per_atom": 0, "band_gap_eV": 7.25, "band_gap_with_spin_orbit_eV": 7.17, "magnetic_order": "none"}, "notes_on_the_results": {"notes": ["With 2% less and more volume (steps of 0.02 in ln V), and the shape and atoms relaxed, the pressure changes by +1.03 and −0.93 GPa, which is a bulk modulus of 48.8 GPa. Each 1% of volume changes a by 0.39% and c by 0.22%.", "The r²SCAN gap changes by +49 meV when squeezed and by −51 meV when stretched, so dE/d ln V is −2.50 eV and dE/dP is 51.2 meV per GPa.", "The least direct gap changes by +44 meV when squeezed and by −45 meV when stretched, so its dE/d ln V is −2.21 eV and its dE/dP is 45.3 meV per GPa.", "The remaining notes are on the crystal's structure and ground state.", "Learned potentials relaxed some other structures of this formula and put them higher, and DFT didn't calculate them, so one may still be lower."]}, "run_times": {"this_property": ["r²SCAN relaxation in a fixed cell, 5 runs (9 atoms, 360 k-points): from 16 s (1 step) to 34 s (4 steps) on 4 vCPUs (AMD EPYC), summing to 1.9 min.", "r²SCAN single point with band energies, 3 runs (9 atoms, 96 k-points, bands at 47 k-points): 11 to 15 s each on 4 vCPUs (AMD EPYC), summing to 39 s.", "Together these used 10 vCPU-minutes."]}}